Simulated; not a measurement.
{"material": "amorphous Co₈₀Hf₂₀", "nominal_atomic_percent": {"Co": 80.0, "Hf": 20.0}, "how_its_cells_were_made": "The learned potential PET-OMat-S 1.0 cooled 4 melts of about 100 atoms (starting temperature 1800 to 2100 K) at 14 to 16 K/ps, with its pressure corrected to DFT's, to 45% of their starting temperature, and then to 300 K in a few ps. VASP, in r²SCAN at one k-point, with collinear spin from a ferromagnetic start, then relaxed each glass's atoms and volume at 0 K. So fast a quench leaves more disorder than a real glass has, and the composition may really crystallise or unmix.", "cell": "Number 2 of 4. One cell's values scatter about the glass's.", "atoms_in_the_cell": {"Co": 80, "Hf": 20}, "structure": {"method": "A learned potential's quench, relaxed in r²SCAN by VASP.", "cubic_cell_side_angstrom": 10.861, "positions_angstrom": {"Co": [[5.26, 1.21, 2.12], [0.75, 2.62, 1.31], [3.98, 10.34, 3.06], [6.62, 8.62, 10.45], [1.82, 5.72, 9.66], [1.05, 3.97, 8.29], [6.77, 2.06, 0.19], [8.81, 5.13, 6.53], [6.31, 4.84, 3.62], [2.92, 7.1, 0.29], [10.57, 3.22, 6.06], [2.43, 9.96, 4.68], [7.3, 6.17, 5.23], [10.75, 0.21, 0.11], [6.39, 7.67, 3.62], [4.36, 7.05, 8.23], [1.03, 10.06, 6.67], [3.6, 8.54, 6.49], [8.3, 8.88, 8.84], [1.28, 10.84, 8.9], [2.12, 3.48, 10.48], [5.12, 1.5, 8.76], [2.45, 5.99, 7.31], [7.65, 4.13, 1.78], [9.59, 7.26, 5.11], [8.82, 8.16, 2.7], [3.54, 10.8, 9.42], [6.6, 4.14, 6.49], [6.77, 3.2, 8.69], [2.33, 5.74, 4.07], [6.03, 4.41, 10.66], [0.54, 1.58, 7.35], [10.55, 9.21, 1.49], [9.98, 4.02, 2.31], [5.74, 10.81, 10.68], [4.32, 2.23, 10.79], [8.33, 4.33, 10.38], [10.75, 9.26, 4.14], [9.57, 5.98, 1.05], [3.81, 4.73, 0.42], [4.2, 8.8, 10.3], [1.81, 9.55, 0.14], [0.58, 7.36, 0.28], [5.38, 3.53, 1.9], [4.92, 8.56, 1.68], [1.01, 1.16, 5.1], [7.47, 1.98, 2.8], [3.29, 1.45, 4.22], [5.05, 6.6, 10.4], [8.14, 7.6, 6.95], [10.84, 7.03, 2.9], [9.4, 10.78, 2.92], [7.81, 0.65, 4.65], [1.3, 3.05, 3.57], [0.18, 5.74, 6.93], [4.1, 8.01, 4.22], [5.96, 7.81, 6.18], [9.87, 0.04, 5.62], [2.09, 1.17, 10.84], [8.92, 8.11, 0.25], [9.73, 0.06, 8.3], [8.81, 2.04, 9.45], [8.53, 5.89, 3.26], [7.27, 0.51, 8.83], [8.11, 9.05, 4.71], [8.29, 3.71, 4.46], [8.46, 10.49, 10.67], [3.7, 10.72, 0.93], [3.07, 2.46, 1.9], [9.92, 2.05, 3.89], [2.65, 2.1, 8.65], [4.65, 2.8, 6.79], [10.51, 9.11, 9.67], [7.87, 10.12, 6.79], [10.65, 4.25, 10.54], [0.24, 2.1, 9.6], [3.71, 3.82, 3.72], [10.17, 8.63, 7.11], [9.55, 3.96, 8.32], [6.14, 0.96, 6.76]], "Hf": [[1.23, 0.39, 2.54], [5.75, 2.44, 4.56], [4.56, 5.74, 5.67], [6.85, 6.05, 8.51], [9.97, 6.54, 9.08], [7.09, 10.05, 2.05], [4.07, 4.36, 8.69], [8.43, 2.11, 6.72], [5.59, 9.38, 8.15], [2.16, 8.29, 2.47], [2.01, 8.29, 8.65], [1.48, 5.17, 1.7], [4.34, 6.1, 2.51], [7.03, 6.64, 1.19], [1.42, 7.62, 5.48], [2.3, 3.57, 6.03], [10.7, 5.04, 4.47], [9.21, 1.93, 1.08], [3.31, 0.44, 6.76], [5.63, 10.08, 4.97]]}}, "density": {"method": "The volume that VASP's r²SCAN gave after the learned potential's quench.", "known_error": "Against 31 measured amorphous metals it was 3% high on average, and its root-mean-square error in a change was 9%.", "g_per_cm3": 10.7}}